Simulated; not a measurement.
{"formula": "Nb5Ge", "space_group": "Cmmm", "property": "surface energy and work function", "of": {"face": "(1 1 0)", "termination": "half a plane of Ge, with Nb at 0.70 Å beneath it as cut"}, "method": {"name": "r²SCAN on a slab", "program": "dft", "known_error": "In our r²SCAN tests, work functions were 0.2 eV too low on average and up to 0.7 (37 faces of 16 crystals), and five elements' mean surface energies within 21% of measurement; compounds' are untested."}, "notes": ["The surface stress is rough: in our test on one face of a metal, it went from 0.8 to 1.9 N/m with the mesh and the thickness.", "The cut leaves half of one plane on each side, and a face that ends in a whole plane can have very different values.", "The cut breaks 32.1 Nb–Nb (2.82 to 3.30 Å) and 24.1 Nb–Ge (2.81 to 3.11 Å) bonds per nm², for the two new faces together.", "The slab is bare and stoichiometric. A learned potential (PET-OMat) chose its cut and starting positions, from which r²SCAN relaxed it. A reconstruction may have been missed, and no other thickness was tried."], "structure": {"cell": {"a": 4.425, "b": 13.628, "c": 3.477}, "sites": [["Nb", "2a", 0, 0, 0], ["Nb", "4i", 0, 0.3335, 0], ["Nb", "4j", 0, 0.1599, 0.5], ["Ge", "2c", 0.5, 0, 0.5]], "relaxed_in": "r²SCAN", "starting_structure": "a calculated one from the Alexandria database", "slab": {"atoms": 48, "thickness_A": 16.8, "surface_cell": {"a": 6.95, "b": 7.16, "gamma": 90.0}}}, "values": {"surface_energy_J_per_m2": 2.19, "work_function_eV": 4.28, "tensile_surface_stress_averaged_over_directions_N_per_m": 4.1, "outer_atoms_move_out_from_slab_middle_A": {"Ge": -0.29}}, "ground_state": {"method": "r²SCAN", "program": "dft", "energy_above_hull_meV_per_atom": 67, "magnetic_order": "none"}, "notes_on_the_results": {"notes": ["Another cut of this face gives 2.28 J/m², as the mean of its two sides."]}, "run_times": {"this_property": ["The learned potential PET-OMat, first guess at the structure, which DFT may not use (6 atoms): 9 s on 4 vCPUs (Intel Xeon).", "The learned potential PET-OMat, screening and relaxations of candidate slabs, 3 runs (at most 112 atoms): from 45 s (1 face) to 2.5 min (13 faces) on 16 vCPUs, summing to 4.0 min.", "r²SCAN relaxation in a fixed cell (12 atoms, 99 k-points, cell with vacuum, 4 steps): 2.5 min on 4 vCPUs (AMD EPYC 7R43).", "r²SCAN relaxation in a fixed cell, 4 runs (cell with vacuum, 7 steps): from 83 s (24 atoms, 66 k-points) to 2.1 min (60 atoms, 27 k-points) on 16 vCPUs, summing to 7.3 min.", "r²SCAN single point, 4 runs: from 31 s (12 atoms, 208 k-points, cell with vacuum) to 3.1 min (48 atoms, 64 k-points, cell with vacuum) on 4 vCPUs, summing to 5.7 min.", "r²SCAN single point, 6 runs: from 22 s (6 atoms, 1,976 k-points) to 2.8 min (30 atoms, 104 k-points, cell with vacuum) on 16 vCPUs, summing to 7.2 min.", "Together these used 5.5 vCPU-hours.", "These runs were for 5 cuts of its faces together."]}}